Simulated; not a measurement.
{"formula": "CaAl2SiO6", "space_group": "Cc", "property": "vacancy", "of": {"defect": "Al vacancy", "site": ["Al", "4a", 0.0081, 0.4107, 0.5208], "charge": 0}, "method": {"name": "r²SCAN supercell, relaxed in a fixed cell", "program": "dft", "known_error": "In 25 pure metals the vacancy's energy was 0.3 eV from the measured one on average and up to 1.1 eV off, and five vacancies other than O's in compounds with a gap were 0.2 to 1.1 eV too low; no alloy or metallic compound was checked, and of magnetic compounds only two oxides, whose O vacancies were 0.3 and 0.9 eV too high."}, "notes": ["It is in a supercell of 120 atoms that repeats every 10.1 Å.", "In the compound the chemical potential of Al is at most its element's, and wherever it is lower, the vacancy costs less by as much.", "Only the neutral defect was calculated, though in a crystal with a gap a charged one may cost less.", "An element's sites are numbered in the order in which the structure lists them.", "The remaining notes are on the crystal's structure and ground state.", "The gap in r²SCAN is typically 20 to 30% too narrow, by our tests."], "caution": "Some of these results are doubtful; see the notes after them.", "structure": {"cell": {"a": 9.631, "b": 8.631, "c": 5.268, "beta": 105.91}, "sites": [["Ca", "4a", 0, 0.1866, 0], ["Al", "4a", 0.0081, 0.4107, 0.5208], ["Al", "4a", 0.2972, 0.402, 0.9695], ["Si", "4a", 0.2223, 0.0963, 0.5418], ["O", "4a", 0.1065, 0.4266, 0.8833], ["O", "4a", 0.1402, 0.2576, 0.4626], ["O", "4a", 0.1626, 0.0111, 0.7714], ["O", "4a", 0.3737, 0.4742, 0.7329], ["O", "4a", 0.3719, 0.2226, 0.0802], ["O", "4a", 0.3973, 0.0898, 0.634]], "relaxed_in": "r²SCAN", "starting_structure": "a calculated one from the Materials Project"}, "values": {"formation_energy_with_its_atom_put_in_its_element_eV": 12.82, "the_same_with_no_atom_moved_eV": 14.79, "element_as": "fcc Al (space group Fm-3m)", "change_of_net_moment_muB": 3.0}, "ground_state": {"method": "r²SCAN", "program": "dft", "energy_above_hull_meV_per_atom": 56, "magnetic_order": "none"}, "notes_on_the_results": {"notes": ["Of the sites that DFT relaxed, the cheapest is Al1.", "Relaxing moves the nearest atoms: 6 O by 0.13 to 0.57 Å outwards. The distances that shorten by 0.4 Å or more, to under 3.6 Å, are 1 Al–O from 2.96 to 1.99 Å, 1 Ca–O from 3.50 to 2.89 Å, 1 Al–Si from 3.42 to 2.97 Å, 1 O–Si from 3.33 to 2.82 Å, 1 Al–O from 3.46 to 3.05 Å, 1 O–O from 2.75 to 2.27 Å and 4 more, which may include new bonds.", "The crystal's gap in r²SCAN is 5.61 eV, and the vacancy leaves 2.0 empty states in it, about 0.9 eV above the valence band, and 1.0 empty states in it, about 1.4 eV above the valence band.", "Many real oxides, nitrides and halides trap a hole on one or two anions beside a cation's vacancy, and a functional without exact exchange tends to spread it. So such a vacancy's empty levels may lie much deeper in the gap, and nothing here shows that it is a shallow acceptor.", "A learned potential (PET-OMat) gave DFT its first guesses, and found no other low minimum by pushing the atoms around this vacancy. From the undistorted crystal, DFT reached the same energy. 16 further starting structures for DFT had a new bond between two of the vacancy's anions, or one anion moved into the empty site. Those gave no clearly lower form. Also relaxed: Al2 from a starting structure with bonded anions, 0.02 eV higher (its largest move is O's 1.30 Å, its shortest new contact is O–O at 1.38 Å and its highest filled level lies about 1.4 eV above the valence band); Al2 from a starting structure with bonded anions, 0.05 eV higher (its largest move is O's 1.43 Å, its shortest new contact is O–O at 1.38 Å and its highest filled level lies about 1.5 eV above the valence band); Al2 from its first guess, 0.08 eV higher (its largest move is O's 0.18 Å and its highest filled level lies about 0.3 eV above the valence band); Al2 from a starting structure with bonded anions, 0.17 eV higher; Al2 from a starting structure with an anion in the empty site, 0.30 eV higher; Al1 from a starting structure with bonded anions, 0.44 eV higher; Al2 from a starting structure with bonded anions, 0.59 eV higher; Al1 from a starting structure with an anion in the empty site, 0.99 eV higher; Al1 from a starting structure with bonded anions, 1.74 eV higher; Al1 from a starting structure with bonded anions, 2.49 eV higher.", "The remaining notes are on the crystal's structure and ground state.", "Another structure of this formula, one from the Materials Project in space group C2, lies 36 meV per atom below the crystal."]}, "run_times": {"this_property": ["The learned potential PET-OMat, relaxations of a supercell with a vacancy (119 atoms, 2 defect positions): 2.2 min on 16 vCPUs (Intel Xeon).", "r²SCAN relaxation in a fixed cell, 39 runs (4 k-points): from 27 s (119 atoms, 8 steps) to 2.7 min (119 atoms, spin-polarised, 10 steps) on 16 vCPUs, summing to 49 min.", "r²SCAN single point, 42 runs (119 atoms, spin-polarised): from 23 s (4 k-points) to 3.2 min (18 k-points) on 16 vCPUs, summing to 36 min.", "r²SCAN single point, 2 runs (20 atoms): 17 s (24 k-points) and 49 s (108 k-points) on 4 vCPUs (Intel Xeon).", "Together these used 23 vCPU-hours.", "Its runs, timed or not, include those on the perfect crystal, but not any shared ones behind its element's energy."]}}